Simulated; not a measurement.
{"material": "amorphous SiO₂/largely crystalline HfO₂ with an oxide layer of Y, at 3.6×10¹⁴ cations/cm²", "family": "thinner and thicker dipole layers between amorphous silica and largely crystalline hafnia", "design": {"dopant": "Y", "codopant": null, "share": 50, "cations": 4}, "added_cations_1e14_per_cm2": {"Y": 3.63}, "method": "Learned potentials made this structure. NEP89 quenched the two films, and PET-MAD relaxed them, and then, with every mass set to 25 u, melted the middle of the stack at 5000 K, held it at 3200 K for 4.5 ps, cooled it to 1400 K in 9 ps and then to 100 K, and relaxed it. r²SCAN at 500 eV (PAW, Γ point, dipole correction) then relaxed it for up to 12 steps, towards 0.12 eV/Å. Atoms tagged 0 stayed where the potentials put them, and those tagged 2 moved as one body. The undoped stacks' and crystalline oxides' values were calculated beforehand in the DFT code, with the same PAW files. A threshold shift is the vacuum step of a blank, which is the same stack with a layer of HfO₂, less this stack's. The blank's layer has as many cations as this one. What HSE06 adds to the blank is taken from a blank with eight. No cell was tested for whether bonds still join the silica to the hafnia.", "check_against_measurements": "At this dose the method failed its check. With La, Al and Y, mean shifts from the blank were 0.165 V off, where predicting no shift gives 0.166, though the three came out in the measured order. From the stack with no layer, which wasn't the check's zero, they were 0.05 V off. The measured values were interpolated or scaled from other doses, and the other elements and quantities are unchecked at this one. Measured with Y alone, in other stacks: −0.14 V for 0.1 nm of its oxide, and −0.22 V for 0.7 nm (Zheng et al., IEEE Transactions on Electron Devices, 2022).", "limits": "There is no silicon channel, gate metal or fixed charge, and the layer was put at the interface by hand. The potentials have no explicit long-range electrostatics. PET-MAD's energies favour large dipoles more than r²SCAN's do, so it probably exaggerates differences between layers. The slab's free faces can set its gap. The melt's height is fixed by an assumed volume for each oxide, which the added thickness mostly repeats.", "note": "This is one small glass. Its step scatters from glass to glass by 0.6 to 1.2 V, depending on the layer, so only the mean of many is a prediction. A state's shares are as the DFT code divides it among the atoms, and another division would give other shares.", "zero_of_the_shifts": "The blank only adds HfO₂ to HfO₂, which should shift nothing, yet its vacuum step lies 0.21 ± 0.05 V from that of the stack with no layer, for an unknown cause. So the zero of these shifts is unsure by about that much, and those from the blank were mostly more negative than the measured ones. This layer's mean shift is negative from the blank and positive from the stack with no layer, so the calculation doesn't show which way it moves a threshold.", "threshold_shift_of_all_cells_V": {"mean": -0.165, "standard_error": 0.071, "cells": 128, "mean_from_the_stack_with_no_layer": 0.048}, "r2SCAN": {"vacuum_step_hafnia_less_silica_eV": -2.047, "slab_gap_eV": 3.631, "highest_filled_state_shares": {"O": 0.95, "Si": 0.03, "Hf": 0.0, "Y": 0.02}, "lowest_empty_state_shares": {"O": 0.52, "Si": 0.0, "Hf": 0.35, "Y": 0.13}, "threshold_shift_V": 0.182, "largest_force_left_eV_per_angstrom": 0.046, "dopants": {"Y": {"effective_coordination_number": 4.9, "oxygen_bond_angstrom": 2.223, "share_of_its_oxygens_on_Si": 0.4, "share_of_its_oxygens_on_Hf": 0.6}}, "Si_O_Si_bridges": 45, "oxygens_on_one_Si": 6, "O_O_bonds": 0}, "structure_from_the_learned_potentials": {"cell_angstrom": [10.5, 10.5, 28.0], "elements": "O Si O O Si Si O O O O O Si O Si O Si O O Si O O O O Si Si O Si O Si O Si O O O Si Si O O Si O O O Si O Si O Si Si Si O O O Si Si O O O Si O O O O O O O Si O O O O O O O O O Hf Hf O O O O O O O O Hf O O O O O O O Hf O O O O O O Hf Hf O O O O Hf O Hf Hf O O O Hf Hf O O O O Hf O O O Hf O Hf O O O Hf Hf Hf O Hf O Hf O Hf Hf Hf Hf O O Hf O O Y O O Y Y Y O O", "tags": "1000001100100110001011011011110010101011100100010011000011100010000010102122111222221221122212122111122111111221111212211121222222222211112211111111111111", "positions_angstrom": [[8.396, 9.487, 9.703], [5.124, 1.172, 6.31], [5.323, 3.706, 8.648], [8.865, 1.651, 6.013], [7.66, 2.62, 6.532], [10.136, 1.412, 6.983], [7.723, 1.507, 12.452], [3.512, 0.38, 10.69], [8.237, 4.099, 6.28], [4.528, 6.225, 8.654], [8.884, 7.801, 14.179], [8.641, 9.618, 8.14], [7.549, 8.554, 5.288], [3.56, 1.013, 12.209], [2.966, 2.544, 12.095], [0.167, 6.698, 8.674], [8.772, 8.165, 7.438], [3.753, 8.69, 9.115], [2.822, 9.966, 9.522], [9.89, 0.076, 7.862], [9.802, 4.22, 10.28], [5.129, 1.202, 12.64], [0.75, 8.021, 7.878], [8.407, 6.948, 12.914], [1.118, 8.1, 11.004], [2.434, 0.303, 8.174], [7.308, 8.734, 10.638], [0.547, 8.342, 12.504], [2.313, 3.565, 11.024], [3.346, 4.369, 10.095], [5.025, 7.752, 8.699], [9.002, 6.321, 5.47], [6.195, 1.79, 10.344], [10.246, 2.674, 8.012], [9.321, 1.683, 12.22], [6.013, 2.256, 8.845], [10.092, 0.658, 13.148], [3.163, 4.462, 7.251], [10.306, 2.771, 9.652], [1.346, 4.605, 11.943], [6.505, 9.867, 11.461], [3.552, 1.296, 5.93], [1.809, 5.321, 6.949], [2.422, 7.217, 11.342], [9.44, 5.14, 6.498], [1.423, 5.681, 8.502], [2.34, 0.419, 6.564], [10.163, 4.502, 11.852], [8.935, 7.883, 5.83], [7.305, 10.165, 7.416], [1.438, 9.447, 10.18], [9.72, 3.203, 12.688], [4.047, 4.688, 8.643], [1.264, 8.144, 6.329], [5.156, 1.198, 7.948], [0.493, 4.634, 6.228], [6.236, 7.898, 9.765], [6.418, 0.96, 11.712], [9.574, 1.642, 10.573], [9.471, 5.82, 7.976], [0.996, 1.225, 6.158], [10.416, 8.448, 5.425], [9.613, 5.825, 12.579], [2.024, 6.709, 6.082], [6.22, 2.295, 5.82], [6.49, 9.203, 6.367], [7.465, 2.416, 8.136], [5.609, 8.139, 7.223], [10.499, 7.198, 10.178], [2.268, 9.375, 6.042], [1.381, 2.702, 10.031], [5.518, 10.246, 5.633], [4.362, 4.948, 22.662], [8.187, 1.424, 18.909], [6.847, 10.196, 20.894], [8.322, 3.197, 22.281], [9.15, 6.752, 18.577], [5.416, 8.469, 18.942], [1.616, 8.335, 15.075], [1.597, 3.194, 20.895], [4.364, 8.446, 22.658], [6.844, 3.198, 20.898], [9.569, 3.205, 20.694], [4.365, 1.447, 22.658], [7.724, 6.725, 17.074], [5.732, 4.948, 21.188], [4.322, 10.199, 20.701], [5.307, 10.352, 17.023], [8.256, 4.895, 18.748], [1.597, 6.694, 20.897], [1.922, 1.442, 22.708], [9.617, 1.449, 22.647], [7.931, 3.075, 17.032], [0.483, 4.944, 21.18], [0.031, 10.018, 16.798], [7.176, 8.448, 22.709], [1.921, 4.941, 22.71], [0.191, 1.391, 18.928], [2.721, 10.026, 16.789], [0.188, 8.482, 18.968], [4.011, 10.182, 18.529], [0.486, 8.443, 21.178], [4.318, 6.699, 20.703], [5.446, 4.96, 19.012], [8.126, 8.499, 18.81], [2.556, 6.628, 17.011], [6.736, 1.424, 17.487], [6.247, 4.876, 15.381], [6.635, 8.502, 17.237], [0.487, 1.443, 21.177], [7.177, 1.446, 22.708], [5.48, 1.388, 19.114], [2.927, 4.688, 18.486], [9.296, 10.147, 18.53], [4.203, 3.142, 18.674], [1.922, 8.445, 22.709], [5.386, 3.032, 17.123], [6.846, 6.696, 20.899], [1.599, 10.194, 20.892], [5.742, 6.606, 14.655], [0.404, 3.336, 16.961], [6.953, 6.307, 13.147], [9.615, 4.949, 22.654], [9.327, 3.151, 18.544], [9.617, 8.445, 22.649], [8.323, 6.695, 22.282], [4.317, 3.202, 20.703], [9.57, 6.698, 20.693], [7.175, 4.946, 22.712], [3.067, 3.193, 22.287], [8.323, 10.195, 22.279], [5.734, 1.446, 21.187], [9.573, 10.197, 20.693], [3.069, 10.193, 22.285], [0.022, 6.683, 17.066], [6.695, 4.852, 17.262], [2.987, 1.556, 18.433], [4.024, 6.67, 18.512], [3.069, 6.693, 22.287], [5.735, 8.447, 21.186], [1.426, 8.367, 17.212], [0.217, 4.97, 19.094], [3.918, 7.1, 14.051], [1.243, 5.103, 17.459], [2.971, 0.101, 13.4], [7.84, 10.242, 16.997], [3.78, 9.28, 14.894], [8.22, 7.841, 11.582], [5.246, 6.699, 16.985], [10.286, 9.37, 14.266], [1.325, 1.297, 17.097], [1.917, 6.739, 13.299], [2.899, 8.432, 18.723], [5.976, 8.504, 15.266]]}, "structure_after_r2SCAN": {"cell_angstrom": [10.5, 10.5, 28.0], "elements": "O Si O O Si Si O O O O O Si O Si O Si O O Si O O O O Si Si O Si O Si O Si O O O Si Si O O Si O O O Si O Si O Si Si Si O O O Si Si O O O Si O O O O O O O Si O O O O O O O O O Hf Hf O O O O O O O O Hf O O O O O O O Hf O O O O O O Hf Hf O O O O Hf O Hf Hf O O O Hf Hf O O O O Hf O O O Hf O Hf O O O Hf Hf Hf O Hf O Hf O Hf Hf Hf Hf O O Hf O O Y O O Y Y Y O O", "tags": "1000001100100110001011011011110010101011100100010011000011100010000010102122111222221221122212122111122111111221111212211121222222222211112211111111111111", "positions_angstrom": [[8.397, 9.471, 9.706], [5.124, 1.172, 6.31], [5.323, 3.706, 8.648], [8.865, 1.651, 6.013], [7.66, 2.62, 6.532], [10.136, 1.412, 6.983], [7.699, 1.491, 12.462], [3.526, 0.356, 10.676], [8.237, 4.099, 6.28], [4.528, 6.225, 8.654], [8.749, 7.598, 14.162], [8.641, 9.618, 8.14], [7.549, 8.554, 5.288], [3.556, 0.956, 12.202], [2.944, 2.485, 12.098], [0.167, 6.698, 8.674], [8.772, 8.165, 7.438], [3.753, 8.69, 9.115], [2.818, 9.96, 9.51], [9.89, 0.076, 7.862], [9.78, 4.154, 10.257], [5.115, 1.182, 12.639], [0.75, 8.021, 7.878], [8.335, 6.798, 12.848], [1.049, 8.127, 10.934], [2.434, 0.303, 8.174], [7.3, 8.722, 10.63], [0.432, 8.328, 12.403], [2.312, 3.486, 10.995], [3.332, 4.321, 10.083], [5.025, 7.752, 8.699], [9.002, 6.321, 5.47], [6.188, 1.788, 10.344], [10.246, 2.674, 8.012], [9.297, 1.634, 12.227], [6.013, 2.256, 8.845], [10.047, 0.601, 13.164], [3.163, 4.462, 7.251], [10.296, 2.708, 9.646], [1.321, 4.513, 11.904], [6.505, 9.86, 11.454], [3.552, 1.296, 5.93], [1.809, 5.321, 6.949], [2.326, 7.206, 11.242], [9.44, 5.14, 6.498], [1.423, 5.681, 8.502], [2.34, 0.419, 6.564], [10.141, 4.418, 11.817], [8.935, 7.883, 5.83], [7.305, 10.165, 7.416], [1.41, 9.482, 10.15], [9.707, 3.152, 12.698], [4.047, 4.688, 8.643], [1.264, 8.144, 6.329], [5.156, 1.198, 7.948], [0.493, 4.634, 6.228], [6.228, 7.889, 9.766], [6.4, 0.952, 11.707], [9.558, 1.592, 10.583], [9.471, 5.82, 7.976], [0.996, 1.225, 6.158], [10.416, 8.448, 5.425], [9.634, 5.769, 12.518], [2.024, 6.709, 6.082], [6.22, 2.295, 5.82], [6.49, 9.203, 6.367], [7.465, 2.416, 8.136], [5.609, 8.139, 7.223], [10.413, 7.225, 10.142], [2.268, 9.375, 6.042], [1.371, 2.624, 10.019], [5.518, 10.246, 5.633], [4.134, 4.479, 22.306], [7.968, 0.98, 18.548], [6.619, 9.728, 20.538], [8.094, 2.728, 21.925], [8.939, 6.273, 18.216], [5.221, 8.023, 18.611], [1.448, 8.043, 14.847], [1.369, 2.725, 20.539], [4.136, 7.977, 22.302], [6.616, 2.729, 20.543], [9.341, 2.737, 20.338], [4.137, 0.978, 22.303], [7.499, 6.233, 16.728], [5.504, 4.479, 20.833], [4.094, 9.73, 20.346], [5.078, 9.881, 16.652], [8.048, 4.415, 18.397], [1.369, 6.225, 20.542], [1.694, 0.973, 22.353], [9.389, 0.98, 22.291], [7.731, 2.612, 16.652], [0.255, 4.476, 20.824], [-0.156, 9.614, 16.514], [6.948, 7.98, 22.354], [1.693, 4.473, 22.354], [-0.024, 0.943, 18.593], [2.518, 9.604, 16.554], [-0.029, 8.024, 18.638], [3.813, 9.729, 18.207], [0.258, 7.974, 20.822], [4.09, 6.23, 20.347], [5.238, 4.508, 18.63], [7.931, 8.031, 18.447], [2.343, 6.18, 16.662], [6.533, 0.961, 17.112], [5.956, 4.438, 15.032], [6.456, 8.035, 16.906], [0.259, 0.974, 20.822], [6.949, 0.977, 22.353], [5.278, 0.917, 18.751], [2.719, 4.217, 18.094], [9.084, 9.702, 18.192], [3.998, 2.688, 18.32], [1.694, 7.976, 22.353], [5.176, 2.556, 16.763], [6.618, 6.228, 20.543], [1.371, 9.726, 20.536], [5.558, 6.225, 14.351], [0.18, 2.885, 16.624], [6.94, 6.019, 12.961], [9.387, 4.481, 22.299], [9.123, 2.693, 18.178], [9.389, 7.977, 22.294], [8.095, 6.226, 21.926], [4.089, 2.734, 20.348], [9.341, 6.229, 20.337], [6.947, 4.478, 22.356], [2.839, 2.724, 21.932], [8.095, 9.727, 21.923], [5.506, 0.978, 20.831], [9.344, 9.729, 20.337], [2.841, 9.724, 21.929], [-0.182, 6.233, 16.72], [6.496, 4.338, 16.875], [2.781, 1.117, 18.128], [3.823, 6.21, 18.144], [2.841, 6.224, 21.932], [5.507, 7.979, 20.831], [1.238, 7.921, 16.915], [0.017, 4.517, 18.731], [3.758, 6.827, 13.808], [1.028, 4.646, 17.086], [2.968, 0.005, 13.362], [7.645, 9.792, 16.652], [3.714, 8.981, 14.704], [8.155, 7.798, 11.595], [5.016, 6.351, 16.603], [10.101, 9.208, 14.152], [1.146, 0.881, 16.767], [1.728, 6.585, 13.136], [2.705, 7.957, 18.41], [5.87, 8.118, 14.93]]}, "run_times": ["melt and quench of 2 cells with the learned potential PET-MAD, 64 runs (154 atoms): 2,004 to 4,438 s each on 4 vCPUs (AMD EPYC, Intel Xeon).", "r²SCAN relaxation, 128 runs (154 atoms): 98 to 738 s each on 16 vCPUs (AMD EPYC, Intel Xeon).", "HSE06 single point, 4 runs (154 atoms): 364 to 607 s each on 16 vCPUs (AMD EPYC)."]}